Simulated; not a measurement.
{"formula": "WMoCr2", "space_group": "Fm-3m", "property": "relaxed structure and formation energy", "method": {"name": "r²SCAN", "program": "dft", "known_error": "On magnetic metals in our tests, it missed measured formation enthalpies by 0.08 eV per atom and volumes by 2% on average. Its competing phases and elements may have used any of our builds. Put on one zero, their energies agreed within 0.13 meV per atom in nine of ten, but about one magnetic run in fifty ended in another state."}, "notes": ["A learned potential took the relaxation's first steps, and DFT finished it. No distortion of lower symmetry was looked for, except any that an order of spins or orbitals brings, so the crystal may be unstable against one.", "The values with spin–orbit coupling rest on a further run, with no atom moved and the spins started along c. All the others leave it out.", "The hull is built from a list of measured and predicted phases of these elements, in the same method. Most of those were relaxed by a learned potential and then loosely by DFT, which in a few left the potential's cell as it was.", "In our tests the cohesive energies of 22 transition metals missed by 0.4 eV per atom on average, and a compound carries its elements' errors in proportion.", "The states at the Fermi level are averaged over about 0.1 eV.", "The formation energy is relative to bcc W, bcc Mo and antiferromagnetic bcc Cr.", "Our list of phases has no other structure of this formula, so none was compared.", "r²SCAN puts the magnetic metals Cr, Fe and Co too low in energy beside many of their compounds, so one that has been made can seem unstable, most of all where that element is among its competing phases. In our tests, the formation energies of CoSb, Co₂P, Zr₂Co, HfCo₂, FeGe, FeSi and Cr₃Si lay about 0.1 to 0.2 eV per atom above measured ones, but those of Pt's alloys with Cr or Fe (CrPt₃, FePt, FePt₃ and Fe₃Pt) lay about as far below."], "caution": "Some of these results are doubtful; see the notes after them.", "values": {"formation_energy_eV_per_atom": 0.165, "energy_above_hull_meV_per_atom": 169, "cohesive_energy_eV_per_atom": 4.98, "band_gap_eV": 0.0, "states_at_fermi_level_per_eV_per_atom": 0.48, "unenhanced_sommerfeld_coefficient_mJ_per_K2_per_mol_of_atoms": 1.12, "density_g_per_cm3": 11.69, "volume_Å3_per_atom": 13.63, "magnetic_order": "ferrimagnetic", "kind_of_order_is_decided_in_this_method": false, "net_moment_μB_per_formula_unit": 0.29, "formation_energy_with_spin_orbit_eV_per_atom": 0.17, "band_gap_with_spin_orbit_eV": 0.0, "states_at_fermi_level_with_spin_orbit_per_eV_per_atom": 0.47, "dimensions_of_bonding": 3, "is_polar": false, "nearest_neighbours_Å": {"Mo–Cr": 2.61, "W–Cr": 2.61}, "neighbours": {"W": "8 Cr at 2.61 Å and 6 Mo at 3.01 Å", "Mo": "8 Cr at 2.61 Å and 6 W at 3.01 Å", "Cr": "4 W at 2.61 Å, 4 Mo at 2.61 Å and 6 Cr at 3.01 Å"}, "lowest_mixture_of_other_formulas": [{"formula": "WMo", "space_group": "Pm-3m", "share_of_atoms": 0.5, "formation_energy_eV_per_atom": -0.008, "structure_is_from": "OQMD"}, {"formula": "Cr", "share_of_atoms": 0.5}], "energy_above_that_mixture_meV_per_atom": 169}, "structure": {"cell": {"a": 6.02}, "sites": [["W", "4a", 0, 0, 0], ["Mo", "4b", 0.5, 0.5, 0.5], ["Cr", "8c", 0.25, 0.25, 0.25]], "relaxed_in": "r²SCAN", "before_relaxation": {"source": "a calculated one from the Alexandria database", "space_group": "Fm-3m", "cell": {"a": 6.049}, "sites": [["W", "4a", 0, 0, 0], ["Mo", "4b", 0.5, 0.5, 0.5], ["Cr", "8c", 0.25, 0.25, 0.25]]}}, "notes_on_the_results": {"notes": ["Another order lies about as low in the rougher runs, and the net moment is small, so the kind of order isn't decided.", "The relaxed crystal is itself among the listed phases, one built by analogy with a form of V₂WMo.", "DFT often gives a metal weak moments that the real one lacks, so this one's may not be real."]}, "run_times": {"relaxation_and_ground_state": ["The learned potential PET-OMat, first guess at the structure, which DFT may not use (4 atoms): 10 s on 4 vCPUs (AMD EPYC).", "r²SCAN single point, 17 runs: from 3 s (4 atoms, 8×8×8 k-mesh, light settings) to 23 s (8 atoms, 256 k-points, spin-polarised, light settings) on 4 vCPUs, summing to 2.4 min.", "r²SCAN relaxation, 4 runs (4 atoms): from 7 s (9×9×9 k-mesh, spin-polarised, 5 steps) to 26 s (9×9×9 k-mesh, spin-polarised, 7 steps) on 4 vCPUs, summing to 57 s.", "r²SCAN relaxation, 2 runs (4 atoms, 16×16×16 k-mesh, spin-polarised, 5 steps): 11 to 16 s each on 16 vCPUs (Intel Xeon).", "r²SCAN single point (4 atoms, 8×8×8 k-mesh, spin-polarised, light settings): 5 s on 4 vCPUs (AMD EPYC).", "r²SCAN single point with band energies (4 atoms, 16×16×16 k-mesh, bands at 145 k-points, spin-polarised): 19 s on 4 vCPUs (Intel Xeon).", "r²SCAN single point with density of states (4 atoms, 14×14×14 k-mesh, spin-polarised): 18 s on 4 vCPUs (Intel Xeon).", "r²SCAN+SOC single point with density of states (4 atoms, 14×14×14 k-mesh): 40 s on 16 vCPUs (Intel Xeon).", "Together these used 35 vCPU-minutes."]}}